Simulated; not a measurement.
{"formula": "NH4CsF2", "space_group": "Pnma", "property": "point defect", "of": {"defect": "Ba on Cs's site"}, "method": {"name": "r²SCAN supercell at one k-point, searched from several starting structures in PBEsol, corrected for its size, and set against HSE06's band edges", "program": "VASP 6.6.1, with our DFT code for the band edges and the permittivity, and pydefect 0.10.1 for the correction"}, "notes": ["Charges from +1 to −1 were calculated, in a supercell of 128 atoms whose images lie 11.0 Å apart. There, at one mean-value k-point, away from Γ, VASP relaxed eleven defect structures with PBEsol, and then, with r²SCAN, the best at each charge that the defect held. A relaxation stops, often at its first step in the second functional, once it is predicted to gain under 4 meV more in the first or 8 meV in the second, and that gain is counted. One that runs out of steps may have up to 50 meV left. The size correction (after Kumagai and Oba) uses a static permittivity of 6.5 to 9.2 by axis.", "The remaining notes are on the crystal's structure and ground state.", "The gap in r²SCAN is typically 20 to 30% too narrow, by our tests."], "caution": "Some of these results are doubtful; see the notes after them.", "values": {"host_band_gap_eV": 7.72, "stable_charges": [1, 0], "transition_levels": [{"charges": "+1/0", "above_valence_band_eV": 7.6, "below_conduction_band_eV": 0.12, "kind": "shallow donor"}], "formation_energy_with_fermi_level_at_valence_band_top_eV": {"+1": -3.91, "0": 3.69, "-1": 11.76}, "formation_energy_with_fermi_level_in_mid_gap_eV": -0.05, "growth_for_these_energies": {"chemical_potentials_from_elements_at_0_K_eV": {"Ba": -5.13, "Cs": -2.0}, "in_equilibrium_with": ["N₂ gas at 1000 K and 1 bar", "solid BaF₂ from the Materials Project", "solid CsHF₂ from the Materials Project"]}}, "structure": {"cell": {"a": 7.189, "b": 4.139, "c": 13.622}, "sites": [["Cs", "4c", 0.1084, 0.25, 0.1444], ["N", "4c", 0.3574, 0.25, 0.8934], ["H", "4c", 0.2658, 0.25, 0.8331], ["H", "4c", 0.4895, 0.25, 0.8639], ["H", "8d", 0.1698, 0.545, 0.4361], ["F", "4c", 0.1365, 0.25, 0.7398], ["F", "4c", 0.2593, 0.25, 0.4984]], "relaxed_in": "r²SCAN", "starting_structure": "a calculated one from the Materials Project"}, "ground_state": {"method": "r²SCAN", "program": "our DFT code", "energy_above_hull_meV_per_atom": 0, "magnetic_order": "none"}, "notes_on_the_results": {"notes": ["Aligned by the mean electrostatic potential, HSE06's valence-band top lies 0.97 eV below r²SCAN's, and its conduction-band bottom 0.28 eV above r²SCAN's, whose gap is 6.46 eV with the supercell's settings. Unless it is said below, a deep level stays put while those edges move, so its depth changes by that edge's shift.", "The level (+1/0) is shallow: no deeper state of its electron was found by a search that began in PBEsol, and a hydrogen-like model with a calculated band mass of 0.51 free-electron masses binds it by roughly 0.12 eV. No negative state was found to be stable in the gap (though the crossing (+1/−1) lies only 0.11 eV inside the conduction band).", "At a charge of +1, it has 7 F at 2.69 to 2.75 Å and 10 H at 3.35 to 3.56 Å, where Cs had 7 F at 3.02 to 3.18 Å and 10 H at 3.36 to 3.56 Å.", "At a charge of −1 it or the atoms near it can rearrange, but the best such structure that was found misses being stable by 0.35 eV where it comes nearest: it has 4 F at 2.60 to 2.64 Å and 6 H at 3.05 to 3.47 Å, where Cs had 7 F at 3.02 to 3.18 Å and 10 H at 3.36 to 3.56 Å (of which 4 H are now 3.74 to 4.70 Å away and 3 F are now 4.21 to 4.86 Å away), and lies 1.0 Å off the site, and one F atom has moved 1.0 Å away from the defect's site.", "By these energies the crystal can't form from F₂, H₂ and N₂ at 1000 K and 1 bar (−1.09 eV for F, −0.71 eV for H and −1.03 eV for N), so the growth that needs the least of those gases is taken, whether or not it is the best.", "At a charge of −1 the extra electrons spread widely from each of the search's usual starting structures that settled in PBEsol, whose conduction band lies too low. So four distorted starting structures were relaxed again at a k-point where that band lies 0.71 eV higher. The lowest structure that kept those electrons localised was relaxed in r²SCAN at the usual k-point, and kept them there too.", "With the Fermi level less than 3.91 eV above the valence-band top its energy is below zero, so it would form until it had pushed the Fermi level back.", "By this method, one electron traps itself in the perfect crystal by 0.50 eV, which is more than a shallow level here binds it. So it may trap itself beside the defect too, and that level be deeper. Only the nearest neighbours are listed, so longer bonds may be left out. HSE06 often makes so wide a gap too narrow, by a few tenths of an eV or, in the widest, by over 2 eV, so levels may lie further from one edge or both than is given, and one just inside the true gap may be missed. The edges' error also passes into the formation energies of charged states, and of those with a shallow or localised carrier."], "on_the_method": {"known_error": "Twenty donors' levels were 0.15 eV from measured ones on average, but the seven deeper than 0.1 eV were 0.4 off and the worst 1.4; formation energies were 0.5 eV off for Schottky and Frenkel pairs, nearly all in halides, and a like calculation of neutral oxygen vacancies was 0.8 eV off."}}, "run_times": {"this_property": ["Our DFT code, r²SCAN single point (32 atoms, 24 k-points): 13 s on 4 vCPUs (AMD EPYC).", "Our DFT code, r²SCAN single point (32 atoms, 96 k-points): 8 s on 16 vCPUs (AMD EPYC).", "Our DFT code, HSE06 single point with band energies (32 atoms, 18 k-points, bands at 1 k-point): 39 s on 16 vCPUs (AMD EPYC).", "Our DFT code, r²SCAN single point with band energies (32 atoms, 48 k-points, bands at 4 k-points): 22 s on 4 vCPUs (AMD EPYC).", "Our DFT code, r²SCAN DFPT Γ-point phonons, permittivity and Born charges with their ground state (32 atoms, 24 k-points, further k-points of its own for the field's response): 57 s on 16 vCPUs (AMD EPYC).", "pydefect, finite-size charge corrections, 14 runs: 2 to 4 s each on 4 vCPUs (AMD EPYC), summing to 39 s.", "Its runs, timed or not, include those on the perfect crystal, and any on an element, but not those behind its hull of competing phases."]}}